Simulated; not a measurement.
{"formula": "C10H2I2O2S2", "space_group": "P2_1/c", "property": "orbital make-up of the electronic states", "method": {"name": "r²SCAN+rVV10, with Löwdin's projections of the states", "program": "our DFT code", "known_error": "In our tests on 61 crystals, our DFT code and VASP agreed within 0.05 eV on a centre and 1 point on a share nine times in ten, but another choice of orbitals often changes a share by 10 to 60% of itself, and typically moves a centre by 0.1 eV, or by 0.3 for an early metal's d and 0.7 for a metal's p."}, "notes": ["Our DFT code projects the states on free atoms' orbitals, made orthogonal by Löwdin's method, and our own script averages over energy, so counts and shares are approximate.", "A shell's centre is the mean energy of the middle 80% of its filled states, over all its element's atoms, and its marks are the means around their 10% and 90% points. Its count includes its share of the bonds, so a formally empty shell has one too.", "What a shell has below the lowest energy that is counted, as in the 2s bands of N, O and F, is left out, so its count can be short.", "Energies are from the valence-band top, and states are counted down to −12 eV. A shell may have gaps between its marks, so its centre is a mean and needn't be a level. Weight in a distant band can pull a mark far out, and the centre too.", "The shares of the highest filled and the lowest empty state are means over any states that are degenerate with them. Those within 0.3 eV can differ, since a flatter band nearby can outweigh that state.", "The rest of the states lies in shells that aren't named, such as most elements' outer s, or in no orbital, as between the atoms.", "These states are calculated without spin–orbit coupling, which would split I 5p."], "caution": "The crystal's structure or ground state is in some doubt; see the notes after the results.", "structure": {"cell": {"a": 4.109, "b": 6.634, "c": 21.345, "beta": 99.88}, "sites": [["C", "4e", 0.0635, 0.1608, 0.1267], ["C", "4e", 0.0704, 0.6839, 0.9703], ["C", "4e", 0.1131, 0.6442, 0.4339], ["C", "4e", 0.1376, 0.0409, 0.563], ["C", "4e", 0.2311, 0.6481, 0.0368], ["H", "4e", 0.2701, 0.5171, 0.4503], ["O", "4e", 0.4301, 0.7339, 0.5665], ["S", "4e", 0.2783, 0.1166, 0.6396], ["I", "4e", 0.0644, 0.5457, 0.6991]], "relaxed_in": "r²SCAN+rVV10", "starting_structure": "a measured one from the Crystallography Open Database"}, "values": {"filled_shells": {"C 2p": {"electrons_per_atom": 2.5, "centre_eV": -5.21, "lower_mark_eV": -9.4, "upper_mark_eV": -1.3}, "H 1s": {"electrons_per_atom": 0.6, "centre_eV": -6.54, "lower_mark_eV": -9.2, "upper_mark_eV": -4.1}, "O 2p": {"electrons_per_atom": 4.6, "centre_eV": -3.74, "lower_mark_eV": -7.0, "upper_mark_eV": -1.1}, "S 3p": {"electrons_per_atom": 3.7, "centre_eV": -4.02, "lower_mark_eV": -8.0, "upper_mark_eV": -1.5}, "I 5p": {"electrons_per_atom": 4.8, "centre_eV": -2.13, "lower_mark_eV": -5.1, "upper_mark_eV": -0.6}}, "shares_within_0.3_eV_of_the_valence_band_top_percent": {"I 5p": 47, "C 2p": 44, "S 3p": 5, "O 2p": 3, "the rest": 1}, "shares_within_0.3_eV_of_the_conduction_band_bottom_percent": {"C 2p": 52, "O 2p": 29, "S 3p": 14, "I 5p": 3, "the rest": 2}, "shares_of_the_highest_filled_state_percent": {"I 5p": 46, "C 2p": 43, "S 3p": 7, "O 2p": 4, "the rest": 1}, "shares_of_the_lowest_empty_state_percent": {"C 2p": 52, "O 2p": 29, "S 3p": 13, "I 5p": 4, "the rest": 2}}, "ground_state": {"method": "r²SCAN+rVV10", "program": "our DFT code", "energy_above_hull_meV_per_atom": 322, "magnetic_order": "none"}, "notes_on_the_results": {"notes": ["The remaining notes are on the crystal's structure and ground state.", "In our tests on crystals of molecules, so narrow a gap in r²SCAN+rVV10 was typically 25 to 40% narrower than HSE06's, which may itself be too narrow."]}, "run_times": {"this_property": ["Our DFT code, r²SCAN+rVV10 single point with density of states (36 atoms, 72 k-points, 378-point k-mesh for the density of states): 63 s on 16 vCPUs (AMD EPYC)."]}}